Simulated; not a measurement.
{"formula": "TlAuI2Cl2", "space_group": "C2/c", "property": "orbital make-up of the electronic states", "method": {"name": "r²SCAN+rVV10, with Löwdin's projections of the states", "program": "our DFT code", "known_error": "In our tests on 61 crystals, our DFT code and VASP agreed within 0.05 eV on a centre and 1 point on a share nine times in ten, but another choice of orbitals often changes a share by 10 to 60% of itself, and typically moves a centre by 0.1 eV, or by 0.3 for an early metal's d and 0.7 for a metal's p."}, "notes": ["Our DFT code projects the states on free atoms' orbitals, made orthogonal by Löwdin's method, and our own script averages over energy, so counts and shares are approximate.", "A shell's centre is the mean energy of the middle 80% of its filled states, over all its element's atoms, and its marks are the means around their 10% and 90% points. Its count includes its share of the bonds, so a formally empty shell has one too.", "The shares of the highest filled and the lowest empty state are means over any states that are degenerate with them. Those within 0.3 eV can differ, since a flatter band nearby can outweigh that state.", "The rest of the states lies in shells that aren't named, such as most elements' outer s, or in no orbital, as between the atoms. Most metals' empty p shells aren't projected on, so their neighbours' counts and shares take in part of that weight.", "These states are calculated without spin–orbit coupling, which would split Au 5d, I 5p and Tl 6p."], "caution": "The crystal's structure or ground state is in some doubt; see the notes after the results.", "structure": {"cell": {"a": 12.378, "b": 6.567, "c": 9.858, "beta": 104.68}, "sites": [["Tl", "4e", 0, 0.152, 0.25], ["Au", "4c", 0.25, 0.25, 0], ["I", "8f", 0.2409, 0.0717, 0.6609], ["Cl", "8f", 0.0569, 0.2662, 0.9413]], "relaxed_in": "r²SCAN+rVV10", "starting_structure": "a calculated one, made by putting other elements into a structure from the Materials Project or the Crystallography Open Database and relaxing it with the learned potential PET-OMat"}, "values": {"filled_shells": {"Tl 6s": {"electrons_per_atom": 2.0, "centre_eV": -3.55, "lower_mark_eV": -5.1, "upper_mark_eV": -0.6}, "Tl 6p": {"electrons_per_atom": 0.8, "centre_eV": null, "lower_mark_eV": null, "upper_mark_eV": -1.0}, "Au 5d": {"electrons_per_atom": 9.2, "centre_eV": -4.18, "lower_mark_eV": -5.6, "upper_mark_eV": -1.8}, "I 5p": {"electrons_per_atom": 5.1, "centre_eV": -1.55, "lower_mark_eV": -4.5, "upper_mark_eV": -0.3}, "Cl 3p": {"electrons_per_atom": 5.4, "centre_eV": -2.48, "lower_mark_eV": -5.3, "upper_mark_eV": -0.9}}, "shares_within_0.3_eV_of_the_valence_band_top_percent": {"I 5p": 81, "Cl 3p": 7, "Au 5d": 5, "Tl 6s": 5, "Tl 6p": 1, "the rest": 2}, "shares_within_0.3_eV_of_the_conduction_band_bottom_percent": {"I 5p": 44, "Cl 3p": 26, "Au 5d": 25, "Tl 6p": 1, "the rest": 4}, "shares_of_the_highest_filled_state_percent": {"I 5p": 85, "Au 5d": 6, "Cl 3p": 4, "Tl 6s": 2, "the rest": 2}, "shares_of_the_lowest_empty_state_percent": {"I 5p": 46, "Au 5d": 25, "Cl 3p": 24, "Tl 6p": 1, "the rest": 4}}, "ground_state": {"method": "r²SCAN+rVV10", "program": "our DFT code", "energy_above_hull_meV_per_atom": 21, "magnetic_order": "none"}, "notes_on_the_results": {"notes": ["Part of Tl 6p lies far down, among the s bands, which pull its lower mark down to −14.0 eV, and can pull its centre too, which comes out at −4.27 eV, so neither is given as a value.", "Energies are from the valence-band top, and states are counted down to −12 eV, or −17 for Tl 6s, Tl 6p, I 5p and Cl 3p. A shell may have gaps between its marks, so its centre is a mean and needn't be a level. Weight in a distant band can pull a mark far out, and the centre too.", "The remaining notes are on the crystal's structure and ground state.", "In our tests on compounds of Rh, Ir, Pd, Pt or Au with oxygen or a halogen, so narrow a gap in r²SCAN+rVV10 was typically 45 to 65% narrower than HSE06's, which may itself be too wide."]}, "run_times": {"this_property": ["Our DFT code, r²SCAN+rVV10 single point with density of states (12 atoms, 75 k-points, 600-point k-mesh for the density of states): 23 s on 16 vCPUs (AMD EPYC)."]}}